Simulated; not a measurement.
{"formula": "Sr10As4O3", "space_group": "I4/mmm", "property": "optical response and colour of a metal", "method": {"name": "r²SCAN+rVV10", "program": "dft", "known_error": "In our tests on 21 metals, its reflectance near 633 nm missed the measured one by 4 percentage points in the median, but by 19 to 28 in copper, TiN and AuAl₂, and in an earlier test by 38 in VN."}, "notes": ["The spectrum is that of independent particles, without local fields or spin–orbit coupling. The free electrons' damping isn't calculated, but taken as 0.1 eV. The transitions between bands are smeared by 0.1 eV, and their lifetimes, which would smooth peaks and dips, are left out.", "A reflectance is a flat surface's at normal incidence, and the colour is that of its mirror reflection in daylight. They and ε are means over polarisations. The film is free-standing and has that mean ε, and the sunlight is AM1.5G. The sphere is far smaller than the wavelength, and a value for a range is a mean over photon energy. The dip is the lowest clear local minimum from 390 to 750 nm, and its place is only rough.", "The lowest plasmon is taken as the first energy at which ε₁ rises through zero with an ε₂ under 2, or under 5 if that zero is sharp. The strongest peak of energy loss can lie far higher."], "structure": {"cell": {"a": 4.946, "c": 35.704}, "sites": [["Sr", "4c", 0, 0.5, 0], ["Sr", "4e", 0, 0, 0.0697], ["Sr", "4e", 0, 0, 0.2165], ["Sr", "8g", 0, 0.5, 0.1397], ["As", "4e", 0, 0, 0.3029], ["As", "4e", 0, 0, 0.4322], ["O", "2a", 0, 0, 0], ["O", "4e", 0, 0, 0.1397]], "relaxed_in": "r²SCAN+rVV10", "starting_structure": "a guess, made by putting other elements into a known structure and scaling its cell"}, "values": {"unscreened_plasma_energy_of_free_electrons_eV": 2.44, "least_unscreened_plasma_energy_over_polarisations_eV": 1.31, "polarisation_of_plasmon_and_onset": "across c", "lowest_plasmon_eV": 1.6, "interband_onset_eV": null, "width_of_clear_window_above_plasmon_eV": 0.94, "reflectance_percent": {"450 nm": 26, "550 nm": 16, "633 nm": 9, "650 nm": 8}, "permittivity_at_633_nm": {"ε1": 3.6, "ε2": 0.32}, "dip_in_reflectance": {"wavelength_nm": 720, "reflectance_percent": 4}, "interband_ε2": {"0.5 eV": 23, "0.75 eV": 11, "1 eV": 5.8, "1.25 eV": 2.3, "1.5 eV": 0.83, "2 eV": 0.22, "3 eV": 4.6, "5 eV": 5.9}, "colour_CIELAB": {"L*": 47, "a*": -5, "b*": -18, "C*": 19}, "sunlight_absorbed_by_an_opaque_piece_percent": 66, "daylight_through_a_10_nm_film_percent": 90, "width_of_hyperbolic_range_eV": 0.05, "absorption_of_a_small_sphere_in_water_um2_per_um3": {"400 to 700 nm": 3.3, "700 to 1350 nm": 22}, "mean_interband_ε2_from_800_to_2500_nm": 7.1}, "ground_state": {"method": "r²SCAN+rVV10", "program": "dft", "energy_above_hull_meV_per_atom": 131, "magnetic_order": "none"}, "notes_on_the_results": {"notes": ["The free electrons' plasma energy is 2.44 eV (2.8 across c and 1.3 along c). The plasmon is given for light polarised across c, where the crystal conducts best. With the transitions between bands, the lowest plasmon lies at 1.60 eV, where that polarisation's ε₁ rises through zero and ε₂, with the free electrons' part, is 0.69. By axis, the lowest plasmons are: 1.60 eV across c and 1.34 eV along c.", "Up to 8 eV, the mean ε₂ of the transitions between bands has a local peak of 9.6 at 4.0 eV. For light polarised across c, the ε₂ of the transitions between bands is already over 1 at 0.3 eV, the lowest energy that is looked at, so no onset is given. But it falls under 1 higher up. Counting only energies below 5 eV, it stays there longest from 1.42 eV, and that stretch ends at 2.55 eV. It stays under 1 from the plasmon up to 2.55 eV, which is a clear window of 0.94 eV.", "At 633 nm, depending on the polarisation, it reflects 7% across c and 14% along c, a contrast of 7 points.", "Between 0.5 and 5 eV, a small sphere of it in water absorbs with its most prominent peak at 1.35 eV, where its cross-section for each volume is 63 μm² per μm³ and ε is −3.3 + 1.6i for the polarisation that absorbs most. The sphere's plasmon needs ε₁ near −3.5 and a small ε₂.", "From 1.46 eV to 1.51 eV the crystal is hyperbolic: ε₁ is negative for one polarisation and positive for another, and in both larger in size than ε₂. The loss matters least at 1.48 eV, where ε is −1.4 + 1.0i across c and 1.5 + 1.1i along c. Its lower end is set by the positive ε₁, and just beyond it ε is 1.2 + 1.2i along c. Its upper end is set by the negative ε₁, and just beyond it ε is −0.91 + 0.91i across c."]}, "run_times": {"this_property": ["r²SCAN+rVV10 single point with independent-particle optics (17 atoms, 243 k-points, 267 bands, k·p interpolation between the k-points): 72 s on 16 vCPUs (AMD EPYC)."]}}